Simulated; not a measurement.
{"formula": "La6Ga2NF", "space_group": "Fm-3m", "property": "orbital make-up of the electronic states", "method": {"name": "r²SCAN+rVV10, with Löwdin's projections of the states", "program": "our DFT code", "known_error": "In our tests on 61 crystals, our DFT code and VASP agreed within 0.05 eV on a centre and 1 point on a share nine times in ten, but another choice of orbitals often changes a share by 10 to 60% of itself, and typically moves a centre by 0.1 eV, or by 0.3 for an early metal's d and 0.7 for a metal's p."}, "notes": ["Our DFT code projects the states on free atoms' orbitals, made orthogonal by Löwdin's method, and our own script averages over energy, so counts and shares are approximate.", "A shell's centre is the mean energy of the middle 80% of its filled states, over all its element's atoms, and its marks are the means around their 10% and 90% points. Its count includes its share of the bonds, so a formally empty shell has one too.", "What a shell has below the lowest energy that is counted, as in the 2s bands of N, O and F, is left out, so its count can be short.", "Energies are from the Fermi level, and states are counted down to −12 eV, or −17 for Ga 4s. A shell may have gaps between its marks, so its centre is a mean and needn't be a level. Weight in a distant band can pull a mark far out, and the centre too.", "Densities of states are of both spins, and are converged to about 5%, except beside narrow peaks and in dips. Those at the Fermi level are averaged over about 0.1 eV, so beside a steep edge they take in its tail.", "The rest of the states lies in shells that aren't named, such as most elements' outer s, or in no orbital, as between the atoms. Most metals' empty p shells aren't projected on, so their neighbours' counts and shares take in part of that weight.", "The d shell of La is wide enough to take in part of the neighbours' states, so its weight in the filled states and at the Fermi level can be too high.", "The f shell of La is empty in the free atom, so its count is mixed in from other states, and its weight in the filled states and at the Fermi level depends much on the projection."], "structure": {"cell": {"a": 10.054}, "sites": [["La", "24e", 0.2439, 0, 0], ["Ga", "8c", 0.25, 0.25, 0.25], ["N", "4a", 0, 0, 0], ["F", "4b", 0.5, 0.5, 0.5]], "relaxed_in": "r²SCAN+rVV10", "starting_structure": "a calculated one from the Alexandria database"}, "values": {"filled_shells": {"La 5d": {"electrons_per_atom": 2.0, "centre_eV": -1.65, "lower_mark_eV": -5.1, "upper_mark_eV": -0.4}, "La 4f": {"electrons_per_atom": 0.2, "centre_eV": -1.92, "lower_mark_eV": -5.5, "upper_mark_eV": -0.2}, "Ga 4s": {"electrons_per_atom": 1.2, "centre_eV": -5.76, "lower_mark_eV": -6.1, "upper_mark_eV": -5.2}, "Ga 4p": {"electrons_per_atom": 2.2, "centre_eV": -1.37, "lower_mark_eV": -2.1, "upper_mark_eV": -0.6}, "N 2p": {"electrons_per_atom": 3.7, "centre_eV": -3.84, "lower_mark_eV": -4.1, "upper_mark_eV": -3.7}, "F 2p": {"electrons_per_atom": 5.3, "centre_eV": -9.16, "lower_mark_eV": -9.3, "upper_mark_eV": -9.1}}, "states_at_the_fermi_level_per_eV_per_atom": 0.58, "mean_states_per_eV_per_atom_in_ranges_from_the_fermi_level": {"−1.5 to 0 eV": 0.76, "−0.3 to 0 eV": 0.4, "0 to 0.3 eV": 0.81, "0 to 1.5 eV": 1.14}, "shares_at_the_fermi_level_percent": {"La 5d": 75, "La 4f": 13, "Ga 4p": 6, "N 2p": 1, "the rest": 4}, "states_at_the_fermi_level_per_eV_per_atom_of_its_element": {"La 5d": 0.72, "La 4f": 0.13, "Ga 4s": 0.014, "Ga 4p": 0.18, "N 2p": 0.047, "F 2p": 0.019}}, "ground_state": {"method": "r²SCAN+rVV10", "program": "our DFT code", "energy_above_hull_meV_per_atom": 56, "magnetic_order": "none"}, "notes_on_the_results": {"notes": ["Within 1.5 eV of the Fermi level the density of states, per eV and atom and averaged over about 0.1 eV, is highest (1.58) at +1.00 eV. Within 1.5 eV of the Fermi level it is lowest (0.38) at −0.20 eV."]}, "run_times": {"this_property": ["Our DFT code, r²SCAN+rVV10 single point with density of states (10 atoms, 6×6×6 k-mesh, 12×12×12 k-mesh for the density of states): 21 s on 16 vCPUs (Intel Xeon)."]}}